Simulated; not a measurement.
{"formula": "BaCa3(CO3)4", "space_group": "R32", "property": "lattice thermal conductivity", "of": {"temperature_K": 300}, "method": {"name": "harmonic phonons by finite displacements in r²SCAN", "program": "Our DFT code for the forces and phonopy 4.13 for the interpolation, with our own scripts for the force constants and sums", "known_error": "In our tests of r²SCAN, 11 of 136 crystals with a measured structure had an imaginary mode, and in 7 crystals whose lowest mode was at 20i to 73i cm⁻¹, VASP's lay within 9 cm⁻¹ of it."}, "notes": ["The remaining notes are on the crystal's structure and ground state.", "The gap in r²SCAN is typically 20 to 30% too narrow, by our tests."], "caution": "Some of these results are doubtful; see the notes after them.", "structure": {"cell": {"a": 10.248, "c": 8.893}, "sites": [["Ba", "3a", 0, 0, 0], ["Ca", "9d", 0.5388, 0, 0], ["C", "3b", 0, 0, 0.5], ["C", "9e", 0.4599, 0, 0.5], ["O", "9e", 0.5864, 0, 0.5], ["O", "9e", 0.8742, 0, 0.5], ["O", "18f", 0.003, 0.2089, 0.8165]], "relaxed_in": "r²SCAN", "starting_structure": "a calculated one from the Alexandria database"}, "values": {"conductivity_W_per_m_K": null}, "ground_state": {"method": "r²SCAN", "program": "our DFT code", "energy_above_hull_meV_per_atom": 21, "magnetic_order": "none"}, "notes_on_the_results": {"notes": ["No conductivity was calculated, since the Boltzmann equation needs every phonon to be real.", "There are imaginary modes at 3 of the 4 wavevectors that were calculated. The lowest calculated mode is 44i cm⁻¹ at Γ. It has 54% of its kinetic energy on O, 32% on Ba and 11% on Ca. O moves furthest. So the crystal would distort at 0 K, unless zero-point motion prevents it. Heat can make such a structure stable, which harmonic phonons can't show."]}, "run_times": {"this_property": ["Our DFT code, r²SCAN single point (20 atoms, 4×4×4 k-mesh): 13 s on 4 vCPUs (AMD EPYC).", "Our DFT code, r²SCAN single point, 101 runs: from 7 s (20 atoms, 4×4×4 k-mesh) to 21 s (40 atoms, 32 k-points) on 16 vCPUs (AMD EPYC), summing to 26 min.", "Our DFT code, r²SCAN DFPT permittivity and Born charges with their ground state (20 atoms, 54 k-points, further k-points of its own for the field's response): 14 s on 16 vCPUs (AMD EPYC).", "phonopy, phonon spectrum and thermal properties from given force constants (20 atoms): 4 s on 4 vCPUs (AMD EPYC).", "phonopy, phonon density of states from given force constants (20 atoms): 2 s on 4 vCPUs (AMD EPYC).", "Together these used 7.0 vCPU-hours."]}}